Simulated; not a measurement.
{"material": "Ni₅Ga₃ on ZnO(0001)", "family": "contacts to zinc oxide and gallium oxide", "design": {"semiconductor": "ZnO", "face": "(0001)", "contact": "Ni5Ga3"}, "name": "Ni₅Ga₃ on ZnO(0001)", "semiconductor": "ZnO", "semiconductor_face": "(0001)", "contact": "Ni5Ga3", "contact_structure": "relaxed from COD 1523251", "contact_space_group": "Cmmm", "spin": "none, so any magnetic order is left out", "terminating_element": null, "segregated_element": null, "method": "Periodic cells of alternating semiconductor and contact, each with two interfaces and its own orientation of the contact, which takes the strain. The learned potential PET-MAD chose each cell's endings and arrangement. Our DFT code then relaxed all but the semiconductor's middle in r²SCAN (PAW, 480 eV). A barrier joins r²SCAN's Fermi level to the bulk's HSE06 band edges through the electrostatic potential in that middle, with spin–orbit coupling in the valence edge. It is the named face's, and the interface energy is the mean of that face's and the opposite one's. The interface energy is against the bulk semiconductor and the strained contact, whose strain energy is the learned potential's, at the chemical potentials given, which are in the middle of any range that is left free, and against the pure element for any added atoms. That with no reservoir has each cell at the potentials that favour it least, of those that the two crystals allow. A relaxation has settled once its forces are under 0.12 eV/Å and the next step promises under 0.03 eV, or once they are under 0.35 eV/Å and two steps have gained under 0.03 eV.", "check_against_measurements": {"summary": "This method failed its comparison with measurements on such contacts. Against published electron barriers of 28 contacts on ZnO and β-Ga₂O₃, it was 0.57 eV off (root mean square), and 0.28 eV too low on average. The difference between two contacts was 0.75 eV off, which is worse than the 0.25 eV of predicting none, as it makes barriers vary with the metal far more than measured ones do. Compounds and interface energies are unchecked. That comparison came before the search was made to favour stoichiometric faces, and a rerun of most of its cases was still worse than predicting none. The calculated gaps of ZnO and β-Ga₂O₃ are only 2.50 and 4.19 eV, against a measured 3.35 (as quoted in Allen's thesis, University of Canterbury, 2008) and 4.88 (as quoted by Mock et al., Physical Review B 96, 245205, 2017), so hole barriers are probably too low. So these values are this method's, and aren't known to be a real contact's.", "properties": {}}, "notes": ["on this polar face the barrier is rough, as the potential's slope in the semiconductor's middle is followed in a straight line to the face", "every interface is clean and at 0 K; the search lets the outer 3 to 4 Å of each crystal mix, which for a reactive metal can take up most or all of the contact, as that may be only 11 Å thick", "the search is short and can miss the lowest arrangement, and the barriers have no image lowering or band bending", "the k-mesh is shifted to leave out the zone's centre, so states at a band's very edge aren't sampled; a negative barrier means that the Fermi level lies in the band, and its size is rough", "VASP supplied the band edges' small steps from the k-mesh to the true extrema, and the spin–orbit shift", "in choosing the cells, any more or less O than a stoichiometric face has was priced at whichever end of the semiconductor's range of chemical potentials favours it least", "the search could add or remove outer atoms, so the element that meets the contact needn't be the one that usually ends this face"], "electron_barrier_eV": 0.69, "hole_barrier_eV": 1.81, "hse06_band_gap_eV": 2.5, "interface_energy_J_per_m2": 1.35, "interface_energy_with_no_reservoir_J_per_m2": 1.55, "values_are": "means over the cells", "cells_without_a_result": 0, "barrier_standard_error_eV": 0.19, "barrier_standard_error_is": "from the 0.27 eV by which such a contact's cells usually scatter", "chemical_potentials_against_the_elements_eV": {"Zn": -1.64, "O": -1.64, "Ni": -0.29, "Ga": -0.48}, "cells": [{"contact_face": "(001)", "contact_strains_percent": [0.5, -3.1], "area_angstrom2": 72.7, "formula": "Ga33Ni48O72Zn72", "electron_barrier_eV": 0.69, "hole_barrier_eV": 1.81, "interface_energy_J_per_m2": 1.35, "rough_electron_barrier_at_the_opposite_face_eV": -0.4, "k_mesh": [4, 2, 1], "largest_force_eV_per_angstrom": 0.064, "relaxation_settled": true, "thickest_mixed_layer_angstrom": 0.0, "contact_atoms": 81, "contact_atoms_over_3.6_angstrom_from_the_semiconductors": 60, "structure_from_the_learned_potential": {"lattice_angstrom": [[-6.478, 0.0, 0.0], [3.239, -11.219, 0.0], [2.62, -2.163, 37.02]], "species": ["Ni", "Ni", "Ni", "Ni", "Ga", "Ni", "Ni", "Ni", "Ni", "Ga", "Ni", "Ga", "Ga", "Ga", "Ni", "Ga", "Ga", "Ga", "Ga", "Ni", "Ni", "O", "O", "O", "O", "O", "O", "O", "O", "Zn", "Zn", "Zn", "Zn", "Zn", "Zn", "Zn", "Zn", "O", "O", "O", "O", "O", "O", "O", "O", "Zn", "Zn", "Zn", "Zn", "Zn", "Zn", "Zn", "Zn", "O", "O", "O", "O", "O", "O", "O", "O", "Zn", "Zn", "Zn", "Zn", "Zn", "Zn", "Zn", "Zn", "O", "O", "O", "O", "O", "O", "O", "O", "Zn", "Zn", "Zn", "Zn", "Zn", "Zn", "Zn", "Zn", "O", "O", "O", "O", "O", "O", "O", "O", "Zn", "Zn", "Zn", "Zn", "Zn", "Zn", "Zn", "Zn", "O", "O", "O", "O", "O", "O", "O", "O", "Zn", "Zn", "Zn", "Zn", "Zn", "Zn", "Zn", "Zn", "O", "O", "O", "O", "O", "O", "O", "O", "Zn", "Zn", "Zn", "Zn", "Zn", "Zn", "Zn", "Zn", "O", "O", "O", "O", "O", "O", "O", "O", "Zn", "Zn", "Zn", "Zn", "Zn", "Zn", "Zn", "Zn", "O", "O", "O", "O", "O", "O", "O", "O", "Zn", "Zn", "Zn", "Zn", "Zn", "Zn", "Zn", "Zn", "Ni", "Ni", "Ga", "Ni", "Ga", "Ni", "Ga", "Ga", "Ga", "Ga", "Ni", "Ni", "Ni", "Ni", "Ga", "Ni", "Ni", "Ni", "Ga", "Ni", "Ni", "Ni", "Ni", "Ga", "Ni", "Ni", "Ni", "Ga", "Ga", "Ga", "Ga", "Ga", "Ga", "Ni", "Ni", "Ni", "Ni", "Ni", "Ni", "Ni", "Ni", "Ni", "Ga", "Ga", "Ga", "Ni", "Ni", "Ni", "Ni", "Ni", "Ni", "Ga", "Ga", "Ga", "Ga", "Ga", "Ga", "Ni", "Ni", "Ni"], "cartesian_positions_angstrom": [[-2.645, -7.21, -14.556], [0.502, -7.256, -14.545], [-4.362, -5.374, -14.53], [0.676, -10.926, -14.482], [-1.065, -5.358, -14.479], [-2.514, -11.1, -14.45], [0.554, -3.488, -14.437], [-1.045, -9.138, -14.468], [-2.753, -3.53, -14.438], [2.452, -9.152, -14.424], [-1.061, -1.651, -14.405], [-4.19, -1.658, -14.318], [-4.338, -7.026, -12.809], [2.403, -11.226, -12.715], [0.851, -9.037, -12.735], [-0.826, -10.767, -12.679], [-1.195, -3.274, -12.649], [-4.449, -3.756, -12.62], [-1.227, -7.61, -12.647], [-2.603, -5.429, -12.625], [0.246, -5.48, -12.558], [-0.214, -0.001, -10.872], [-4.718, -2.895, -10.851], [-3.519, 0.01, -10.839], [1.632, -8.39, -10.878], [-1.608, -8.31, -10.812], [-1.481, -2.788, -10.772], [-3.088, -5.57, -10.644], [0.129, -5.584, -10.604], [-3.229, -9.314, -10.23], [-5.078, -1.037, -10.21], [-1.85, -0.93, -10.165], [-0.004, -9.304, -10.169], [1.753, -6.528, -10.069], [-3.088, -3.723, -10.034], [0.13, -3.728, -10.032], [-1.501, -6.481, -10.004], [-4.931, -0.951, -8.252], [-3.229, -9.356, -8.255], [-1.692, -0.927, -8.223], [0.002, -9.354, -8.218], [1.674, -6.557, -8.118], [-3.21, -3.716, -8.102], [0.026, -3.721, -8.098], [-1.571, -6.548, -8.066], [-0.058, 0.006, -7.561], [-3.319, -0.002, -7.549], [1.63, -8.444, -7.525], [-1.626, -8.442, -7.514], [-3.199, -5.603, -7.464], [0.06, -5.61, -7.466], [-1.59, -2.768, -7.473], [-4.832, -2.775, -7.471], [-1.623, -8.429, -5.555], [-3.227, -5.606, -5.513], [-4.85, -2.788, -5.526], [1.619, -8.429, -5.566], [0.018, -5.608, -5.514], [-1.61, -2.787, -5.527], [-0.022, -11.218, -5.588], [-0.018, 0.003, -5.596], [-3.242, -9.358, -4.896], [1.634, -6.561, -4.891], [0.008, -3.735, -4.888], [-0.001, -9.355, -4.898], [-1.605, -6.556, -4.894], [-3.23, -3.733, -4.887], [-4.88, -0.916, -4.894], [-1.638, -0.914, -4.897], [-3.239, -9.35, -2.929], [1.619, -6.545, -2.929], [0.0, -3.74, -2.929], [0.0, -9.35, -2.929], [-1.619, -6.545, -2.929], [-3.239, -3.74, -2.929], [-4.858, -0.935, -2.929], [-1.619, -0.935, -2.929], [-1.619, -8.415, -2.296], [-3.239, -5.61, -2.296], [-4.858, -2.805, -2.296], [1.619, -8.415, -2.296], [0.0, -5.61, -2.296], [-1.619, -2.805, -2.296], [0.0, -11.219, -2.296], [0.0, 0.0, -2.296], [-1.619, -8.415, -0.316], [-3.239, -5.61, -0.316], [-4.858, -2.805, -0.316], [1.619, -8.415, -0.316], [0.0, -5.61, -0.316], [-1.619, -2.805, -0.316], [0.0, -11.219, -0.316], [0.0, 0.0, -0.316], [-3.239, -9.35, 0.316], [1.619, -6.545, 0.316], [0.0, -3.74, 0.316], [0.0, -9.35, 0.316], [-1.619, -6.545, 0.316], [-3.239, -3.74, 0.316], [-4.858, -0.935, 0.316], [-1.619, -0.935, 0.316], [-3.239, -9.35, 2.296], [1.619, -6.545, 2.296], [0.0, -3.74, 2.296], [0.0, -9.35, 2.296], [-1.619, -6.545, 2.296], [-3.239, -3.74, 2.296], [-4.858, -0.935, 2.296], [-1.619, -0.935, 2.296], [-1.619, -8.415, 2.929], [-3.239, -5.61, 2.929], [-4.858, -2.805, 2.929], [1.619, -8.415, 2.929], [0.0, -5.61, 2.929], [-1.619, -2.805, 2.929], [0.0, -11.219, 2.929], [0.0, 0.0, 2.929], [-1.621, -8.406, 4.908], [-3.238, -5.605, 4.912], [-4.859, -2.809, 4.911], [1.618, -8.41, 4.904], [-0.003, -5.605, 4.912], [-1.62, -2.809, 4.916], [-0.002, -11.224, 4.909], [-0.0, -0.005, 4.909], [-3.24, -9.351, 5.508], [1.618, -6.539, 5.523], [0.002, -3.739, 5.544], [-0.002, -9.351, 5.508], [-1.621, -6.538, 5.537], [-3.243, -3.739, 5.545], [-4.859, -0.944, 5.53], [-1.621, -0.94, 5.53], [1.618, -6.544, 7.506], [-0.003, -9.352, 7.489], [-3.24, -9.352, 7.488], [-4.859, -0.941, 7.517], [-3.249, -3.738, 7.535], [0.008, -3.737, 7.534], [-1.621, -6.54, 7.528], [-1.621, -0.935, 7.521], [-1.623, -8.426, 8.091], [-1.622, -2.81, 8.132], [-3.236, -11.214, 8.106], [-0.008, -11.214, 8.109], [1.616, -8.419, 8.091], [0.009, -5.61, 8.141], [-3.251, -5.611, 8.142], [-4.86, -2.796, 8.179], [1.613, -8.456, 10.067], [-1.622, -2.782, 10.117], [-1.627, -8.46, 10.082], [0.013, -5.636, 10.128], [-3.257, -5.638, 10.13], [-3.239, -11.186, 10.099], [-0.007, -11.186, 10.103], [-4.861, -2.762, 10.17], [-1.622, -0.89, 10.718], [-1.62, -6.602, 10.712], [-0.011, -3.754, 10.814], [-3.234, -3.755, 10.814], [-3.256, -9.33, 10.819], [0.001, -9.328, 10.82], [1.615, -6.64, 10.849], [-4.863, -0.851, 10.85], [-6.27, -0.083, 13.055], [-3.495, -0.085, 13.066], [-4.881, -2.187, 13.12], [0.186, -7.534, 13.075], [-1.642, -9.208, 13.112], [-3.474, -7.534, 13.083], [1.596, -9.628, 13.122], [-4.881, -5.423, 13.144], [-1.641, -1.794, 13.166], [-1.642, -5.807, 13.17], [-3.071, -3.8, 13.303], [-0.212, -3.801, 13.302], [-1.641, -0.07, 14.948], [-1.644, -7.541, 14.95], [-4.885, -0.062, 14.988], [-4.881, -3.802, 15.046], [-0.025, -9.418, 14.997], [-3.266, -9.413, 14.997], [1.591, -7.544, 14.99], [-3.275, -1.923, 15.056], [-0.012, -1.926, 15.056], [-3.276, -5.684, 15.059], [-0.016, -5.682, 15.06], [-1.643, -3.803, 15.133], [-3.115, -3.803, 16.951], [-6.329, -0.058, 16.88], [0.137, -7.553, 16.874], [-1.648, -5.911, 16.912], [-4.879, -2.145, 16.923], [1.595, -9.645, 16.874], [-1.638, -1.697, 16.911], [-1.646, -9.186, 16.872], [-4.885, -5.461, 16.921], [-0.171, -3.802, 16.953], [-3.432, -0.058, 16.88], [-3.437, -7.553, 16.88], [-0.03, -5.667, 18.793], [-3.255, -1.931, 18.792], [-3.262, -9.411, 18.752], [-0.009, -1.937, 18.798], [-0.032, -9.419, 18.752], [-3.277, -5.68, 18.791], [-1.646, -3.803, 18.81], [-4.886, -0.063, 18.77], [1.576, -7.545, 18.754], [-4.876, -3.806, 18.817], [-1.625, -0.065, 18.77], [-1.65, -7.544, 18.771], [-3.06, -3.828, 20.716], [-6.277, -0.056, 20.683], [0.123, -7.531, 20.628], [-1.673, -5.89, 20.654], [-4.839, -2.174, 20.681], [1.593, -9.646, 20.614], [-1.604, -1.711, 20.655], [-1.669, -9.188, 20.637], [-4.909, -5.439, 20.693], [-0.211, -3.793, 20.708], [-3.409, -0.07, 20.626], [-3.48, -7.538, 20.63]]}, "structure_relaxed_in_r2scan": {"lattice_angstrom": [[-6.478, 0.0, 0.0], [3.239, -11.219, 0.0], [2.621, -2.151, 37.01]], "species": ["Ni", "Ni", "Ni", "Ni", "Ga", "Ni", "Ni", "Ni", "Ni", "Ga", "Ni", "Ga", "Ga", "Ga", "Ni", "Ga", "Ga", "Ga", "Ga", "Ni", "Ni", "O", "O", "O", "O", "O", "O", "O", "O", "Zn", "Zn", "Zn", "Zn", "Zn", "Zn", "Zn", "Zn", "O", "O", "O", "O", "O", "O", "O", "O", "Zn", "Zn", "Zn", "Zn", "Zn", "Zn", "Zn", "Zn", "O", "O", "O", "O", "O", "O", "O", "O", "Zn", "Zn", "Zn", "Zn", "Zn", "Zn", "Zn", "Zn", "O", "O", "O", "O", "O", "O", "O", "O", "Zn", "Zn", "Zn", "Zn", "Zn", "Zn", "Zn", "Zn", "O", "O", "O", "O", "O", "O", "O", "O", "Zn", "Zn", "Zn", "Zn", "Zn", "Zn", "Zn", "Zn", "O", "O", "O", "O", "O", "O", "O", "O", "Zn", "Zn", "Zn", "Zn", "Zn", "Zn", "Zn", "Zn", "O", "O", "O", "O", "O", "O", "O", "O", "Zn", "Zn", "Zn", "Zn", "Zn", "Zn", "Zn", "Zn", "O", "O", "O", "O", "O", "O", "O", "O", "Zn", "Zn", "Zn", "Zn", "Zn", "Zn", "Zn", "Zn", "O", "O", "O", "O", "O", "O", "O", "O", "Zn", "Zn", "Zn", "Zn", "Zn", "Zn", "Zn", "Zn", "Ni", "Ni", "Ga", "Ni", "Ga", "Ni", "Ga", "Ga", "Ga", "Ga", "Ni", "Ni", "Ni", "Ni", "Ga", "Ni", "Ni", "Ni", "Ga", "Ni", "Ni", "Ni", "Ni", "Ga", "Ni", "Ni", "Ni", "Ga", "Ga", "Ga", "Ga", "Ga", "Ga", "Ni", "Ni", "Ni", "Ni", "Ni", "Ni", "Ni", "Ni", "Ni", "Ga", "Ga", "Ga", "Ni", "Ni", "Ni", "Ni", "Ni", "Ni", "Ga", "Ga", "Ga", "Ga", "Ga", "Ga", "Ni", "Ni", "Ni"], "cartesian_positions_angstrom": [[-2.623, -7.209, -14.538], [0.479, -7.244, -14.534], [-4.354, -5.385, -14.516], [0.667, -10.956, -14.513], [-1.086, -5.357, -14.447], [-2.498, -11.115, -14.454], [0.546, -3.512, -14.441], [-1.062, -9.146, -14.483], [-2.749, -3.535, -14.431], [2.506, -9.17, -14.405], [-1.055, -1.657, -14.412], [-4.207, -1.681, -14.308], [-4.355, -7.082, -12.825], [2.41, -11.218, -12.735], [0.83, -9.092, -12.822], [-0.801, -10.801, -12.693], [-1.204, -3.256, -12.656], [-4.461, -3.726, -12.617], [-1.21, -7.632, -12.642], [-2.667, -5.434, -12.625], [0.283, -5.468, -12.566], [-0.226, 0.004, -10.866], [-4.714, -2.891, -10.829], [-3.52, 0.0, -10.823], [1.628, -8.368, -10.839], [-1.612, -8.295, -10.801], [-1.474, -2.792, -10.769], [-3.086, -5.561, -10.613], [0.14, -5.581, -10.589], [-3.236, -9.305, -10.24], [-5.088, -1.025, -10.212], [-1.854, -0.928, -10.168], [-0.001, -9.301, -10.187], [1.759, -6.523, -10.066], [-3.083, -3.716, -10.025], [0.134, -3.73, -10.032], [-1.494, -6.473, -9.999], [-4.939, -0.952, -8.24], [-3.228, -9.355, -8.248], [-1.697, -0.928, -8.215], [0.001, -9.354, -8.218], [1.677, -6.554, -8.1], [-3.206, -3.714, -8.084], [0.028, -3.72, -8.088], [-1.566, -6.544, -8.05], [-0.063, 0.01, -7.568], [-3.325, 0.002, -7.561], [1.63, -8.444, -7.538], [-1.623, -8.442, -7.524], [-3.195, -5.602, -7.468], [0.066, -5.608, -7.469], [-1.586, -2.765, -7.475], [-4.83, -2.773, -7.474], [-1.622, -8.43, -5.55], [-3.224, -5.606, -5.504], [-4.848, -2.788, -5.517], [1.62, -8.43, -5.561], [0.021, -5.608, -5.505], [-1.608, -2.787, -5.518], [-0.024, -11.218, -5.584], [-0.02, 0.002, -5.589], [-3.241, -9.356, -4.905], [1.637, -6.562, -4.899], [0.01, -3.735, -4.894], [0.0, -9.355, -4.907], [-1.602, -6.557, -4.903], [-3.228, -3.733, -4.894], [-4.881, -0.915, -4.902], [-1.64, -0.912, -4.905], [-3.239, -9.35, -2.929], [1.619, -6.545, -2.929], [0.0, -3.74, -2.929], [0.0, -9.35, -2.929], [-1.619, -6.545, -2.929], [-3.239, -3.74, -2.929], [-4.858, -0.935, -2.929], [-1.619, -0.935, -2.929], [-1.619, -8.415, -2.296], [-3.239, -5.61, -2.296], [-4.858, -2.805, -2.296], [1.619, -8.415, -2.296], [0.0, -5.61, -2.296], [-1.619, -2.805, -2.296], [0.0, -11.219, -2.296], [0.0, 0.0, -2.296], [-1.619, -8.415, -0.316], [-3.239, -5.61, -0.316], [-4.858, -2.805, -0.316], [1.619, -8.415, -0.316], [0.0, -5.61, -0.316], [-1.619, -2.805, -0.316], [0.0, -11.219, -0.316], [0.0, 0.0, -0.316], [-3.239, -9.35, 0.316], [1.619, -6.545, 0.316], [0.0, -3.74, 0.316], [0.0, -9.35, 0.316], [-1.619, -6.545, 0.316], [-3.239, -3.74, 0.316], [-4.858, -0.935, 0.316], [-1.619, -0.935, 0.316], [-3.239, -9.35, 2.296], [1.619, -6.545, 2.296], [0.0, -3.74, 2.296], [0.0, -9.35, 2.296], [-1.619, -6.545, 2.296], [-3.239, -3.74, 2.296], [-4.858, -0.935, 2.296], [-1.619, -0.935, 2.296], [-1.619, -8.415, 2.929], [-3.239, -5.61, 2.929], [-4.858, -2.805, 2.929], [1.619, -8.415, 2.929], [0.0, -5.61, 2.929], [-1.619, -2.805, 2.929], [0.0, -11.219, 2.929], [0.0, 0.0, 2.929], [-1.621, -8.403, 4.892], [-3.238, -5.604, 4.899], [-4.859, -2.812, 4.898], [1.618, -8.407, 4.89], [-0.003, -5.604, 4.899], [-1.621, -2.812, 4.903], [-0.001, -11.225, 4.893], [-0.001, -0.006, 4.893], [-3.24, -9.349, 5.51], [1.619, -6.536, 5.533], [0.001, -3.738, 5.558], [-0.002, -9.349, 5.51], [-1.62, -6.534, 5.547], [-3.242, -3.738, 5.558], [-4.859, -0.944, 5.532], [-1.621, -0.941, 5.535], [1.618, -6.544, 7.497], [-0.004, -9.351, 7.47], [-3.241, -9.351, 7.469], [-4.861, -0.943, 7.496], [-3.248, -3.739, 7.53], [0.005, -3.738, 7.53], [-1.62, -6.538, 7.518], [-1.622, -0.937, 7.502], [-1.622, -8.428, 8.104], [-1.622, -2.804, 8.161], [-3.236, -11.214, 8.117], [-0.009, -11.213, 8.118], [1.616, -8.423, 8.103], [0.009, -5.613, 8.167], [-3.25, -5.614, 8.17], [-4.86, -2.792, 8.198], [1.613, -8.459, 10.059], [-1.622, -2.773, 10.131], [-1.626, -8.462, 10.071], [0.016, -5.639, 10.137], [-3.253, -5.642, 10.139], [-3.238, -11.181, 10.081], [-0.01, -11.18, 10.082], [-4.86, -2.756, 10.168], [-1.623, -0.865, 10.747], [-1.617, -6.615, 10.751], [-0.009, -3.749, 10.829], [-3.234, -3.751, 10.831], [-3.253, -9.329, 10.832], [-0.001, -9.328, 10.835], [1.618, -6.656, 10.876], [-4.863, -0.834, 10.869], [-6.329, -0.078, 13.084], [-3.436, -0.076, 13.084], [-4.879, -2.16, 13.139], [0.135, -7.55, 13.06], [-1.643, -9.239, 13.115], [-3.423, -7.55, 13.069], [1.595, -9.605, 13.112], [-4.882, -5.446, 13.158], [-1.644, -1.819, 13.171], [-1.643, -5.787, 13.187], [-3.105, -3.799, 13.315], [-0.179, -3.799, 13.313], [-1.643, -0.072, 14.97], [-1.644, -7.541, 14.968], [-4.88, -0.064, 14.98], [-4.882, -3.804, 15.063], [-0.022, -9.417, 15.013], [-3.267, -9.415, 15.009], [1.592, -7.547, 14.97], [-3.274, -1.923, 15.077], [-0.012, -1.922, 15.072], [-3.276, -5.69, 15.074], [-0.012, -5.688, 15.076], [-1.642, -3.806, 15.132], [-3.105, -3.81, 16.97], [-6.322, -0.063, 16.896], [0.144, -7.559, 16.886], [-1.648, -5.919, 16.917], [-4.88, -2.157, 16.928], [1.598, -9.648, 16.881], [-1.637, -1.693, 16.915], [-1.65, -9.181, 16.875], [-4.886, -5.454, 16.926], [-0.181, -3.797, 16.972], [-3.436, -0.054, 16.898], [-3.445, -7.549, 16.897], [-0.027, -5.669, 18.794], [-3.256, -1.935, 18.791], [-3.258, -9.413, 18.766], [-0.006, -1.936, 18.813], [-0.038, -9.418, 18.758], [-3.279, -5.681, 18.801], [-1.644, -3.806, 18.824], [-4.894, -0.062, 18.783], [1.576, -7.549, 18.771], [-4.879, -3.806, 18.824], [-1.623, -0.067, 18.776], [-1.655, -7.544, 18.779], [-3.062, -3.842, 20.722], [-6.268, -0.06, 20.723], [0.119, -7.533, 20.65], [-1.67, -5.894, 20.654], [-4.826, -2.174, 20.675], [1.595, -9.643, 20.604], [-1.61, -1.712, 20.646], [-1.671, -9.19, 20.651], [-4.916, -5.441, 20.686], [-0.209, -3.791, 20.722], [-3.406, -0.064, 20.623], [-3.485, -7.531, 20.662]]}}, {"contact_face": "(010)", "contact_strains_percent": [1.1, -3.1], "area_angstrom2": 72.7, "formula": "Ga32Ni48O72Zn72", "electron_barrier_eV": 0.68, "hole_barrier_eV": 1.82, "interface_energy_J_per_m2": 1.35, "rough_electron_barrier_at_the_opposite_face_eV": -0.46, "k_mesh": [4, 2, 1], "largest_force_eV_per_angstrom": 0.109, "relaxation_settled": true, "thickest_mixed_layer_angstrom": 0.0, "contact_atoms": 80, "contact_atoms_over_3.6_angstrom_from_the_semiconductors": 60, "structure_from_the_learned_potential": {"lattice_angstrom": [[6.478, 0.0, 0.0], [0.0, 11.219, 0.0], [1.406, -4.763, 36.973]], "species": ["Ni", "Ni", "Ga", "Ni", "Ni", "Ni", "Ni", "Ni", "Ni", "Ni", "Ga", "Ga", "Ga", "Ga", "Ga", "Ni", "Ni", "Ni", "Ga", "Ga", "O", "O", "O", "O", "O", "O", "O", "O", "Zn", "Zn", "Zn", "Zn", "Zn", "Zn", "Zn", "Zn", "O", "O", "O", "O", "O", "O", "O", "O", "Zn", "Zn", "Zn", "Zn", "Zn", "Zn", "Zn", "Zn", "O", "O", "O", "O", "O", "O", "O", "O", "Zn", "Zn", "Zn", "Zn", "Zn", "Zn", "Zn", "Zn", "O", "O", "O", "O", "O", "O", "O", "O", "Zn", "Zn", "Zn", "Zn", "Zn", "Zn", "Zn", "Zn", "O", "O", "O", "O", "O", "O", "O", "O", "Zn", "Zn", "Zn", "Zn", "Zn", "Zn", "Zn", "Zn", "O", "O", "O", "O", "O", "O", "O", "O", "Zn", "Zn", "Zn", "Zn", "Zn", "Zn", "Zn", "Zn", "O", "O", "O", "O", "O", "O", "O", "O", "Zn", "Zn", "Zn", "Zn", "Zn", "Zn", "Zn", "Zn", "O", "O", "O", "O", "O", "O", "O", "O", "Zn", "Zn", "Zn", "Zn", "Zn", "Zn", "Zn", "Zn", "O", "O", "O", "O", "O", "O", "O", "O", "Zn", "Zn", "Zn", "Zn", "Zn", "Zn", "Zn", "Zn", "Ga", "Ga", "Ga", "Ni", "Ni", "Ni", "Ni", "Ga", "Ni", "Ni", "Ga", "Ga", "Ni", "Ni", "Ni", "Ga", "Ni", "Ni", "Ni", "Ni", "Ga", "Ni", "Ni", "Ga", "Ga", "Ga", "Ga", "Ni", "Ni", "Ni", "Ni", "Ni", "Ni", "Ga", "Ga", "Ga", "Ni", "Ni", "Ni", "Ga", "Ga", "Ga", "Ni", "Ni", "Ni", "Ni", "Ni", "Ni", "Ga", "Ga", "Ga", "Ni", "Ni", "Ni", "Ni", "Ni", "Ni", "Ga", "Ga", "Ga"], "cartesian_positions_angstrom": [[1.998, 2.585, -14.68], [4.915, 2.634, -14.531], [3.451, 8.24, -14.431], [1.951, 10.147, -14.405], [4.876, 10.17, -14.381], [1.955, 6.383, -14.377], [0.136, 8.242, -14.349], [0.245, 4.46, -14.381], [0.21, 0.846, -14.36], [4.862, 6.245, -14.327], [3.446, 0.829, -14.351], [3.326, 4.403, -14.26], [0.677, 2.676, -12.8], [0.143, 10.308, -12.715], [0.151, 6.253, -12.705], [5.119, 4.007, -12.596], [1.775, 8.303, -12.538], [4.968, 8.313, -12.519], [3.358, 10.176, -12.482], [3.381, 6.371, -12.451], [1.47, 2.771, -10.984], [4.807, 2.913, -10.93], [0.034, 11.118, -10.869], [3.287, 11.147, -10.828], [0.064, 5.683, -10.803], [3.244, 5.666, -10.688], [1.684, 8.442, -10.576], [4.904, 8.406, -10.558], [3.193, 1.907, -10.39], [6.328, 1.809, -10.241], [1.62, 4.611, -10.204], [4.909, 4.722, -10.117], [0.069, 7.516, -10.011], [1.637, 10.323, -10.023], [4.926, 10.291, -10.021], [3.275, 7.543, -9.921], [3.218, 1.875, -8.362], [6.442, 1.856, -8.282], [1.625, 4.646, -8.237], [4.873, 4.678, -8.179], [4.864, 10.308, -8.092], [1.625, 10.318, -8.093], [0.026, 7.474, -8.06], [3.254, 7.474, -7.998], [1.606, 2.768, -7.597], [4.819, 2.784, -7.585], [3.247, 0.074, -7.513], [3.228, 5.563, -7.496], [0.027, 5.579, -7.496], [4.89, 8.427, -7.437], [1.628, 8.442, -7.434], [0.003, 0.044, -7.47], [0.001, 0.021, -5.526], [3.241, 11.247, -5.558], [1.613, 2.794, -5.623], [6.482, 5.591, -5.541], [4.847, 2.798, -5.614], [3.236, 5.586, -5.539], [1.624, 8.426, -5.487], [4.866, 8.423, -5.49], [4.853, 10.301, -4.888], [1.628, 10.305, -4.887], [6.469, 1.895, -4.9], [4.859, 4.656, -4.899], [3.23, 1.89, -4.898], [1.619, 4.647, -4.895], [6.484, 7.464, -4.884], [3.244, 7.462, -4.89], [4.858, 10.284, -2.929], [1.619, 10.284, -2.929], [6.478, 1.87, -2.929], [4.858, 4.675, -2.929], [3.239, 1.87, -2.929], [1.619, 4.675, -2.929], [6.478, 7.48, -2.929], [3.239, 7.48, -2.929], [0.0, 0.0, -2.296], [3.239, 11.219, -2.296], [1.619, 2.805, -2.296], [6.478, 5.61, -2.296], [4.858, 2.805, -2.296], [3.239, 5.61, -2.296], [1.619, 8.415, -2.296], [4.858, 8.415, -2.296], [0.0, 0.0, -0.316], [3.239, 11.219, -0.316], [1.619, 2.805, -0.316], [6.478, 5.61, -0.316], [4.858, 2.805, -0.316], [3.239, 5.61, -0.316], [1.619, 8.415, -0.316], [4.858, 8.415, -0.316], [4.858, 10.284, 0.316], [1.619, 10.284, 0.316], [6.478, 1.87, 0.316], [4.858, 4.675, 0.316], [3.239, 1.87, 0.316], [1.619, 4.675, 0.316], [6.478, 7.48, 0.316], [3.239, 7.48, 0.316], [4.858, 10.284, 2.296], [1.619, 10.284, 2.296], [6.478, 1.87, 2.296], [4.858, 4.675, 2.296], [3.239, 1.87, 2.296], [1.619, 4.675, 2.296], [6.478, 7.48, 2.296], [3.239, 7.48, 2.296], [0.0, 0.0, 2.929], [3.239, 11.219, 2.929], [1.619, 2.805, 2.929], [6.478, 5.61, 2.929], [4.858, 2.805, 2.929], [3.239, 5.61, 2.929], [1.619, 8.415, 2.929], [4.858, 8.415, 2.929], [-0.0, -0.011, 4.907], [3.238, 11.208, 4.908], [1.619, 2.81, 4.902], [6.477, 5.618, 4.912], [4.857, 2.807, 4.908], [3.239, 5.618, 4.912], [1.619, 8.408, 4.912], [4.858, 8.412, 4.915], [4.857, 10.278, 5.54], [1.618, 10.273, 5.535], [6.48, 1.861, 5.503], [4.858, 4.68, 5.527], [3.234, 1.861, 5.503], [1.619, 4.68, 5.52], [6.477, 7.484, 5.548], [3.238, 7.484, 5.548], [0.011, 1.856, 7.481], [3.225, 1.857, 7.481], [1.619, 4.672, 7.504], [1.618, 10.268, 7.52], [6.478, 7.486, 7.54], [3.238, 7.486, 7.54], [4.858, 10.289, 7.528], [4.859, 4.674, 7.516], [4.856, 2.777, 8.052], [3.231, 5.609, 8.124], [0.007, 5.609, 8.125], [1.617, 2.799, 8.092], [3.227, 11.219, 8.121], [0.009, 11.219, 8.122], [4.857, 8.423, 8.162], [1.618, 8.415, 8.181], [4.854, 2.718, 10.027], [3.229, 5.578, 10.113], [0.009, 5.579, 10.114], [1.614, 2.781, 10.077], [3.206, 0.027, 10.112], [0.028, 0.028, 10.114], [4.856, 8.461, 10.148], [1.617, 8.43, 10.176], [4.859, 4.561, 10.649], [1.619, 4.612, 10.808], [3.241, 7.45, 10.822], [6.47, 7.451, 10.825], [3.214, 1.894, 10.812], [0.012, 1.894, 10.817], [4.856, 10.392, 10.785], [1.617, 10.317, 10.863], [4.839, 8.986, 12.934], [4.837, 5.414, 13.02], [4.838, 1.632, 12.966], [3.343, 10.923, 13.085], [6.328, 10.922, 13.089], [3.265, 3.495, 13.099], [6.404, 3.498, 13.097], [1.598, 9.062, 13.285], [3.285, 7.226, 13.309], [6.392, 7.226, 13.311], [1.597, 1.598, 13.283], [1.599, 5.394, 13.314], [1.599, 10.961, 14.919], [1.595, 3.475, 14.961], [1.6, 7.22, 15.042], [4.835, 10.959, 15.022], [6.31, 9.098, 15.063], [6.305, 1.611, 15.014], [3.366, 1.612, 15.016], [3.362, 9.098, 15.062], [4.837, 3.48, 15.017], [6.314, 5.338, 15.07], [3.357, 5.336, 15.072], [4.835, 7.217, 15.147], [1.604, 9.103, 16.692], [1.597, 1.612, 16.67], [1.597, 5.332, 16.71], [6.481, 10.973, 16.882], [6.466, 3.469, 16.902], [6.48, 7.215, 16.934], [3.194, 10.972, 16.887], [3.202, 3.467, 16.899], [3.194, 7.214, 16.941], [4.834, 9.104, 17.141], [4.837, 1.612, 17.114], [4.837, 5.329, 17.15], [3.046, 9.093, 18.794], [3.06, 1.614, 18.79], [3.049, 5.334, 18.801], [1.599, 10.98, 18.791], [1.598, 3.468, 18.798], [1.594, 7.206, 18.8], [0.164, 9.097, 18.762], [0.132, 1.614, 18.791], [0.142, 5.337, 18.808], [4.838, 10.973, 18.773], [4.83, 3.47, 18.804], [4.842, 7.209, 18.79], [4.882, 9.092, 20.393], [4.832, 1.612, 20.483], [4.837, 5.339, 20.468], [3.232, 10.994, 20.664], [3.187, 3.479, 20.69], [3.206, 7.174, 20.647], [6.444, 10.994, 20.672], [6.463, 3.461, 20.679], [6.47, 7.2, 20.68], [1.576, 9.106, 20.818], [1.584, 1.606, 20.935], [1.58, 5.343, 20.927]]}, "structure_relaxed_in_r2scan": {"lattice_angstrom": [[6.478, 0.0, 0.0], [0.0, 11.219, 0.0], [1.4, -4.753, 36.99]], "species": ["Ni", "Ni", "Ga", "Ni", "Ni", "Ni", "Ni", "Ni", "Ni", "Ni", "Ga", "Ga", "Ga", "Ga", "Ga", "Ni", "Ni", "Ni", "Ga", "Ga", "O", "O", "O", "O", "O", "O", "O", "O", "Zn", "Zn", "Zn", "Zn", "Zn", "Zn", "Zn", "Zn", "O", "O", "O", "O", "O", "O", "O", "O", "Zn", "Zn", "Zn", "Zn", "Zn", "Zn", "Zn", "Zn", "O", "O", "O", "O", "O", "O", "O", "O", "Zn", "Zn", "Zn", "Zn", "Zn", "Zn", "Zn", "Zn", "O", "O", "O", "O", "O", "O", "O", "O", "Zn", "Zn", "Zn", "Zn", "Zn", "Zn", "Zn", "Zn", "O", "O", "O", "O", "O", "O", "O", "O", "Zn", "Zn", "Zn", "Zn", "Zn", "Zn", "Zn", "Zn", "O", "O", "O", "O", "O", "O", "O", "O", "Zn", "Zn", "Zn", "Zn", "Zn", "Zn", "Zn", "Zn", "O", "O", "O", "O", "O", "O", "O", "O", "Zn", "Zn", "Zn", "Zn", "Zn", "Zn", "Zn", "Zn", "O", "O", "O", "O", "O", "O", "O", "O", "Zn", "Zn", "Zn", "Zn", "Zn", "Zn", "Zn", "Zn", "O", "O", "O", "O", "O", "O", "O", "O", "Zn", "Zn", "Zn", "Zn", "Zn", "Zn", "Zn", "Zn", "Ga", "Ga", "Ga", "Ni", "Ni", "Ni", "Ni", "Ga", "Ni", "Ni", "Ga", "Ga", "Ni", "Ni", "Ni", "Ga", "Ni", "Ni", "Ni", "Ni", "Ga", "Ni", "Ni", "Ga", "Ga", "Ga", "Ga", "Ni", "Ni", "Ni", "Ni", "Ni", "Ni", "Ga", "Ga", "Ga", "Ni", "Ni", "Ni", "Ga", "Ga", "Ga", "Ni", "Ni", "Ni", "Ni", "Ni", "Ni", "Ga", "Ga", "Ga", "Ni", "Ni", "Ni", "Ni", "Ni", "Ni", "Ga", "Ga", "Ga"], "cartesian_positions_angstrom": [[2.008, 2.58, -14.672], [4.92, 2.626, -14.504], [3.446, 8.233, -14.438], [1.941, 10.134, -14.395], [4.883, 10.16, -14.371], [1.944, 6.382, -14.355], [0.145, 8.236, -14.332], [0.268, 4.45, -14.393], [0.233, 0.836, -14.367], [4.87, 6.257, -14.33], [3.442, 0.816, -14.352], [3.315, 4.4, -14.248], [0.674, 2.675, -12.805], [0.137, 10.305, -12.721], [0.142, 6.245, -12.703], [5.129, 4.046, -12.633], [1.816, 8.288, -12.552], [4.93, 8.301, -12.529], [3.359, 10.177, -12.486], [3.397, 6.325, -12.444], [1.47, 2.768, -10.954], [4.799, 2.929, -10.888], [0.03, 11.12, -10.849], [3.289, 11.142, -10.81], [0.062, 5.692, -10.778], [3.231, 5.688, -10.644], [1.679, 8.444, -10.559], [4.907, 8.399, -10.53], [3.193, 1.908, -10.421], [6.32, 1.816, -10.253], [1.615, 4.614, -10.214], [4.901, 4.736, -10.122], [0.072, 7.516, -10.003], [1.636, 10.326, -10.03], [4.928, 10.284, -10.025], [3.27, 7.557, -9.913], [3.214, 1.873, -8.352], [6.437, 1.856, -8.269], [1.622, 4.647, -8.222], [4.872, 4.684, -8.163], [4.864, 10.304, -8.079], [1.624, 10.317, -8.082], [0.028, 7.474, -8.037], [3.252, 7.477, -7.975], [1.603, 2.766, -7.613], [4.813, 2.787, -7.603], [3.248, 0.074, -7.524], [3.226, 5.564, -7.506], [0.028, 5.578, -7.501], [4.89, 8.427, -7.442], [1.628, 8.446, -7.437], [0.002, 0.046, -7.48], [0.001, 0.02, -5.52], [3.242, 11.245, -5.549], [1.612, 2.792, -5.615], [6.483, 5.59, -5.529], [4.846, 2.798, -5.607], [3.235, 5.586, -5.531], [1.624, 8.427, -5.476], [4.867, 8.422, -5.479], [4.854, 10.302, -4.898], [1.628, 10.307, -4.897], [6.468, 1.895, -4.912], [4.859, 4.656, -4.911], [3.23, 1.89, -4.91], [1.62, 4.646, -4.906], [6.485, 7.465, -4.894], [3.244, 7.463, -4.902], [4.858, 10.284, -2.929], [1.619, 10.284, -2.929], [6.478, 1.87, -2.929], [4.858, 4.675, -2.929], [3.239, 1.87, -2.929], [1.619, 4.675, -2.929], [6.478, 7.48, -2.929], [3.239, 7.48, -2.929], [0.0, 0.0, -2.296], [3.239, 11.219, -2.296], [1.619, 2.805, -2.296], [6.478, 5.61, -2.296], [4.858, 2.805, -2.296], [3.239, 5.61, -2.296], [1.619, 8.415, -2.296], [4.858, 8.415, -2.296], [0.0, 0.0, -0.316], [3.239, 11.219, -0.316], [1.619, 2.805, -0.316], [6.478, 5.61, -0.316], [4.858, 2.805, -0.316], [3.239, 5.61, -0.316], [1.619, 8.415, -0.316], [4.858, 8.415, -0.316], [4.858, 10.284, 0.316], [1.619, 10.284, 0.316], [6.478, 1.87, 0.316], [4.858, 4.675, 0.316], [3.239, 1.87, 0.316], [1.619, 4.675, 0.316], [6.478, 7.48, 0.316], [3.239, 7.48, 0.316], [4.858, 10.284, 2.296], [1.619, 10.284, 2.296], [6.478, 1.87, 2.296], [4.858, 4.675, 2.296], [3.239, 1.87, 2.296], [1.619, 4.675, 2.296], [6.478, 7.48, 2.296], [3.239, 7.48, 2.296], [0.0, 0.0, 2.929], [3.239, 11.219, 2.929], [1.619, 2.805, 2.929], [6.478, 5.61, 2.929], [4.858, 2.805, 2.929], [3.239, 5.61, 2.929], [1.619, 8.415, 2.929], [4.858, 8.415, 2.929], [0.0, -0.011, 4.892], [3.237, 11.208, 4.892], [1.619, 2.812, 4.888], [6.476, 5.617, 4.898], [4.857, 2.81, 4.893], [3.24, 5.617, 4.898], [1.619, 8.406, 4.898], [4.858, 8.41, 4.902], [4.858, 10.279, 5.543], [1.619, 10.273, 5.539], [6.48, 1.863, 5.506], [4.858, 4.683, 5.537], [3.235, 1.863, 5.507], [1.619, 4.683, 5.53], [6.478, 7.484, 5.56], [3.238, 7.484, 5.56], [0.008, 1.855, 7.463], [3.227, 1.855, 7.463], [1.619, 4.675, 7.493], [1.618, 10.268, 7.501], [6.478, 7.485, 7.53], [3.236, 7.485, 7.53], [4.857, 10.287, 7.507], [4.858, 4.674, 7.505], [4.856, 2.775, 8.067], [3.233, 5.608, 8.152], [0.006, 5.608, 8.152], [1.617, 2.796, 8.101], [3.228, 11.217, 8.137], [0.008, 11.217, 8.138], [4.857, 8.426, 8.18], [1.618, 8.42, 8.203], [4.854, 2.722, 10.021], [3.235, 5.573, 10.122], [0.006, 5.574, 10.122], [1.614, 2.777, 10.063], [3.213, 0.032, 10.099], [0.02, 0.032, 10.1], [4.857, 8.461, 10.143], [1.618, 8.438, 10.174], [4.86, 4.552, 10.7], [1.62, 4.6, 10.83], [3.244, 7.458, 10.832], [6.471, 7.458, 10.834], [3.212, 1.896, 10.818], [0.015, 1.895, 10.821], [4.856, 10.396, 10.822], [1.617, 10.339, 10.892], [4.838, 9.006, 12.984], [4.836, 5.415, 13.054], [4.838, 1.618, 12.965], [3.266, 10.939, 13.089], [6.405, 10.94, 13.089], [3.234, 3.475, 13.061], [6.436, 3.48, 13.059], [1.6, 9.06, 13.281], [3.265, 7.232, 13.31], [6.414, 7.228, 13.312], [1.597, 1.598, 13.263], [1.599, 5.391, 13.314], [1.6, 10.964, 14.956], [1.596, 3.474, 14.968], [1.601, 7.219, 15.055], [4.835, 10.956, 15.002], [6.317, 9.102, 15.074], [6.307, 1.609, 15.02], [3.365, 1.609, 15.02], [3.36, 9.1, 15.08], [4.837, 3.478, 14.994], [6.319, 5.335, 15.078], [3.355, 5.334, 15.075], [4.836, 7.22, 15.146], [1.602, 9.101, 16.705], [1.597, 1.614, 16.679], [1.599, 5.331, 16.72], [6.481, 10.97, 16.901], [6.469, 3.468, 16.918], [6.486, 7.217, 16.956], [3.193, 10.969, 16.912], [3.2, 3.468, 16.914], [3.192, 7.214, 16.97], [4.838, 9.101, 17.156], [4.836, 1.613, 17.125], [4.835, 5.33, 17.161], [3.048, 9.097, 18.809], [3.065, 1.616, 18.802], [3.051, 5.328, 18.818], [1.591, 10.986, 18.817], [1.596, 3.465, 18.83], [1.591, 7.202, 18.827], [0.162, 9.095, 18.792], [0.124, 1.616, 18.801], [0.14, 5.329, 18.814], [4.847, 10.972, 18.787], [4.828, 3.47, 18.817], [4.85, 7.21, 18.808], [4.877, 9.093, 20.422], [4.83, 1.607, 20.501], [4.838, 5.347, 20.488], [3.239, 10.996, 20.668], [3.188, 3.479, 20.725], [3.214, 7.176, 20.649], [6.439, 10.994, 20.707], [6.458, 3.459, 20.714], [6.467, 7.202, 20.705], [1.573, 9.102, 20.857], [1.583, 1.603, 20.968], [1.574, 5.351, 20.964]]}}], "notes_on_the_results": {"notes": ["the search could add or remove atoms at the chemical potentials given, as if from a reservoir, and the interface energy includes what that gained; had the two crystals been their only source, with pure elements left over, the same cells would give 1.55 J/m², or less if those elements reacted in turn"]}, "run_times": ["structure search with the learned potential PET-MAD, 4 runs (117 to 225 atoms): 570 to 1,339 s each on 16 vCPUs (AMD EPYC).", "r²SCAN relaxation in our DFT code, 2 runs (224 to 225 atoms): 300 to 504 s each on 16 vCPUs (AMD EPYC, Intel Xeon).", "r²SCAN single point in our DFT code (225 atoms): 1,224 s on 16 vCPUs (AMD EPYC).", "r²SCAN single point in our DFT code (224 atoms): 356 s on 16 vCPUs (Intel Xeon)."]}